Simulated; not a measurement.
{"fragment": "Al(CH3)2", "formula": "AlC2H6", "face": "Ru(10-15)", "about": "Part of a network of reactions for the thermal atomic layer deposition of Ru on itself. The slab was cut from the crystal at rev-vdW-DF2's lattice (a = 2.711, c = 4.276 Å), and is 7.2 Å thick, with its lowest 50% of atoms held. It has narrow (0001) terraces, between steps of both close-packed sorts. In rev-vdW-DF2's tests of this slab with Cl, CO and an adatom, a finer k-mesh than the energies' moved an energy of adsorption by up to 0.01 eV (0.6%), a wider cell (where the site was the same) by 0.01 eV (0.6%), and more held layers by 0.13 eV (7.0%), where the percentages are of those energies' mean size.", "method": "Plane-wave PAW DFT. rev-vdW-DF2 made the structures and vibrations, from starts that learned potentials proposed, and r²SCAN+rVV10, optB88-vdW and RPBE are single points on those structures. optB88-vdW is close kin to rev-vdW-DF2, so their agreement shows little, and RPBE has no dispersion, so it binds large fragments too weakly. A star marks what is adsorbed. Each fragment is alone in its cell on a clean face, where a film that grows is crowded and rough. Energies are electronic, with no zero-point energy unless they say so. The slab is Ru80, with its lowest 40 atoms held, in a cell of 1.35 nm² by 22.5 Å, with a dipole correction. Its k-mesh is 2×2 shifted for structures and 3×3 for energies, which are extrapolated from a Gaussian smearing of 0.2 eV. Each energy had a search for lower electronic states. rev-vdW-DF2's also tested for a magnet, and the other methods have spin only where it found one. Free molecules and solids were relaxed in rev-vdW-DF2 too, in cells and meshes of their own, and each method has one cutoff for them and the slab. Atoms count as bonded within 1.22 times the sum of their covalent radii plus 0.1 Å, and hollows of different stacking aren't told apart. Wavenumbers are with the slab held still, so by the reduced mass the stretch of a bond to one of its atoms is too low, by up to about half where that atom is much the lighter.", "search": "The learned potential PET-MAD relaxed 48 starts, which were made by docking it at random sites. It then tried 32 changes to the lowest. Another learned potential relaxed 96 more starts. DFT relaxed 4 of the proposed structures.", "known_errors": ["Against 9 binding energies of H, O and small molecules on Ru, Rh and Ir, derived from measurements, the mean absolute error was 0.33 eV (29% of the mean size) in rev-vdW-DF2, 0.49 (43%) in r²SCAN+rVV10, 0.33 (29%) in optB88-vdW and 0.29 (25%) in RPBE. In rev-vdW-DF2, all of them were too strong. RPBE's error is mostly that of NH₃ and two alkanes, which it binds too weakly or not at all. In rev-vdW-DF2, 7 differences between them of over 0.2 eV (0.61 on average) were 25% off, and 100% had the right sign. So rev-vdW-DF2 missed our pass mark (0.2 eV and 25%, with differences under 50% off and 85% right in sign). Trends between faces are barely tested. No measured case had a halogen, a precursor or a large ligand, or was on Mo or a compound.", "In all 26 whole reactions that were checked against tabulated enthalpies (of metal halides, carbonyls and RuO₄), all four methods put the way from the gaseous precursor to the film too far uphill, by a mean 1.6 to 1.9 eV a molecule (47% to 57% of the mean size). Their spread doesn't show this error, and how it's shared among the steps is unknown.", "A random 75 early fragments were searched again, about three times as hard and from another seed. In rev-vdW-DF2 that found a state over 0.1 eV lower (3% of a mean formation energy) in 6 of them, by at most 0.8 eV. The larger ones among them had had about 50 to 65 starts on PET-MAD, where later ones have 112."], "first_starts_that_became_something_else_on_PET-MAD": {"Al(CH3)* + CH3*": 14}, "formation_energy_eV": {"reaction": "Al(solid) + 2 CH4(g) → Al(CH3)2* + H2(g)", "rev-vdW-DF2": -1.41, "r²SCAN+rVV10": -1.65, "optB88-vdW": -1.41, "RPBE": -0.32, "range": "1.33 eV, 111% of their mean size (0.24 eV without RPBE)", "signs": "agree"}, "in_rev-vdW-DF2": {"bonded": "Al to 5 Ru; C to 1 Ru (×2)", "bonds_to_the_slab_Å": {"Al1–Ru(s)": [2.54, 2.54, 2.58, 2.58, 2.71], "C2–Ru(s)": [2.19], "C6–Ru(s)": [2.19]}, "own_bonds_Å": {"Al1–C2": 2.29, "C2–H3": 1.1, "C2–H4": 1.12, "C2–H5": 1.1, "Al1–C6": 2.29, "C6–H7": 1.12, "C6–H8": 1.1, "C6–H9": 1.1}, "bader_charge_e": 0.8, "bader_charges_e": {"Al1": 1.73, "C2": -0.47, "H3": 0.03, "H4": -0.06, "H5": 0.04, "C6": -0.47, "H7": -0.06, "H8": 0.04, "H9": 0.03}, "work_function_eV": {"clean": 4.87, "with_it": 4.42}, "d_band_centre_of_the_bonded_atoms_when_clean_eV": -1.45, "largest_move_of_a_slab_atom_Å": 0.09, "wavenumbers_cm-1": "107 129 135 182 190 223 231 266 288 404 416 567 587 588 622 1187 1201 1328 1343 1375 1397 2725 2745 2911 2914 2991 2992", "structure_Å": "Al1 0.00 0.00 0.57; C2 0.85 1.70 1.85; H3 0.48 2.74 1.87; H4 -0.01 1.15 2.32; H5 1.69 1.56 2.55; C6 1.20 -1.48 1.85; H7 0.25 -1.12 2.32; H8 1.99 -1.16 2.54; H9 1.05 -2.57 1.87; Ru(s) -0.34 1.37 -1.55; Ru(s) -0.04 -1.41 -1.55; Ru(s) -2.40 -0.26 -0.68; Ru(s) 1.92 1.60 -0.06; Ru(s) 2.22 -1.15 -0.06"}, "doubts": ["Some of these results are doubtful; see the notes after them."], "notes_on_the_results": {"doubts": ["In DFT 3 of its 4 starts didn't stay whole, and the lowest of those became Al(CH3)* + CH3*, so this minimum may be a high and short-lived one, whose energy is no guide to how strongly the face binds it."]}, "run_times": ["a search for a fragment's poses with the learned potential PET-MAD (89 atoms): 279 s on 16 vCPUs (AMD EPYC).", "relaxations with a learned potential, and not DFT (89 atoms): 12 s on one shared H100.", "rev-vdW-DF2 relaxation of a slab, 5 runs (80 to 89 atoms): 45 to 342 s each on 16 vCPUs (AMD EPYC).", "rev-vdW-DF2 single point on a slab, with a search for lower electronic states, 3 runs (80 to 89 atoms): 29 to 619 s each on 16 vCPUs (AMD EPYC, Intel Xeon).", "r²SCAN+rVV10 single point on a slab, with a search for lower electronic states, 2 runs (80 to 89 atoms): 152 to 156 s each on 16 vCPUs (AMD EPYC).", "optB88-vdW single point on a slab, with a search for lower electronic states, 2 runs (80 to 89 atoms): 54 to 83 s each on 16 vCPUs (AMD EPYC).", "RPBE single point on a slab, with a search for lower electronic states, 2 runs (80 to 89 atoms): 37 to 59 s each on 16 vCPUs (AMD EPYC).", "rev-vdW-DF2 force constants of an adsorbate by finite differences in the DFT code, 2 runs (89 atoms): 453 to 566 s each on 16 vCPUs (AMD EPYC)."]}